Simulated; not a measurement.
{"material": "amorphous SiO₂/largely crystalline HfO₂ with an oxide layer of 75% Dy and 25% Rb", "family": "dipole layers between amorphous silica and largely crystalline hafnia", "design": {"dopant": "Rb", "codopant": "Dy", "share": 75}, "added_cations_1e14_per_cm2": {"Dy": 5.44, "Rb": 1.81}, "method": "Learned potentials made this structure. NEP89 quenched the two films, and PET-MAD relaxed them, and then, with every mass set to 25 u, melted the middle of the stack at 5000 K, held it at 3200 K for 4.5 ps, cooled it to 1400 K in 9 ps and then to 100 K, and relaxed it. r²SCAN in our DFT code at 500 eV (PAW, Γ point, dipole correction) then relaxed it for up to 12 steps, towards 0.12 eV/Å. Atoms tagged 0 stayed where the potentials put them, and those tagged 2 moved as one body. The undoped stacks' and crystalline oxides' values were calculated beforehand in our DFT code, with the same PAW files. A threshold shift is the vacuum step of a blank, which is the same stack with a layer of HfO₂, less this stack's. The learned potential is poor for open 4f shells, so it melted Y in place of Dy, and only the DFT relaxation tells the two apart. There Dy is trivalent, with its 4f electrons held in the core, so their levels are left out of the gap.", "check_against_measurements": "This method missed its check: for six elements, differences between mean shifts were 0.32 V off, where 0.25 was allowed and predicting no change gives 0.44. That supports a large change's direction, and not its size. The other quantities are unchecked. Measured with Dy alone, in other stacks: about −0.25 V from a 1 nm cap, of which an unknown share reached the interface (Van Elshocht et al., Journal of Vacuum Science and Technology B 27, 209, 2009). No measured shift was compared for Rb.", "limits": "There is no silicon channel, gate metal or fixed charge, and the layer was put at the interface by hand. The potentials have no explicit long-range electrostatics. PET-MAD's energies favour large dipoles more than r²SCAN's do, so it probably exaggerates differences between layers. The slab's free faces can set its gap. The melt's height is fixed by an assumed volume for each oxide, which the added thickness mostly repeats.", "note": "This is one small glass. Its step scatters from glass to glass by 0.6 to 1.2 V, depending on the layer, so only the mean of many is a prediction. A state's shares are as our DFT code divides it among the atoms, and another division would give other shares.", "caution": "Some of these results are doubtful; see the notes after them.", "zero_of_the_shifts": "The blank only adds HfO₂ to HfO₂, which should shift nothing, yet its vacuum step lies 0.26 ± 0.05 V from that of the stack with no layer, for an unknown cause. So the zero of these shifts is unsure by about that much, and those from the blank were mostly more negative than the measured ones.", "threshold_shift_of_all_cells_V": {"mean": -0.789, "standard_error": 0.092, "cells": 127, "mean_from_the_stack_with_no_layer": -0.521}, "r2SCAN": {"vacuum_step_hafnia_less_silica_eV": 0.514, "slab_gap_eV": 3.071, "highest_filled_state_shares": {"O": 0.95, "Si": 0.01, "Hf": 0.03, "Dy": 0.01, "Rb": 0.0}, "lowest_empty_state_shares": {"O": 0.57, "Si": 0.42, "Hf": 0.0, "Dy": 0.0, "Rb": 0.01}, "threshold_shift_V": -2.063, "largest_force_left_eV_per_angstrom": 0.081, "dopants": {"Dy": {"effective_coordination_number": 5.31, "oxygen_bond_angstrom": 2.245, "share_of_its_oxygens_on_Si": 0.52, "share_of_its_oxygens_on_Hf": 0.63}, "Rb": {"effective_coordination_number": 5.12, "oxygen_bond_angstrom": 2.863, "share_of_its_oxygens_on_Si": 0.73, "share_of_its_oxygens_on_Hf": 0.27}}, "Si_O_Si_bridges": 39, "oxygens_on_one_Si": 17, "O_O_bonds": 0}, "structure_from_the_learned_potentials": {"cell_angstrom": [10.5, 10.5, 29.0], "elements": "O O Si O O O O O O O Si O O O Si Si O O Si Si O O Si Si O O Si O Si Si O Si Si Si Si Si O Si Si O Si O Si O O O O O Si O O O O O O Si O O O O O O O Si O O Si O O O O O Hf O O Hf O O O O O Hf Hf Hf O Hf O O O O Hf O O O Hf O O Hf Hf O O O O O O O Hf O O O Hf Hf Hf O O O O O O O O Hf O O O Hf Hf Hf O Hf O Hf O O Hf O O O O Hf Hf Hf O O Dy O Dy Dy O O Dy O O O O Rb O Dy Rb O O Dy", "tags": "010111010010110100001001011111000111000000000101000011110111110111111000211212212211112222212211112211211212211121122121221121121222211211221221111111111111111111", "positions_angstrom": [[8.918, 8.432, 8.232], [2.898, 6.496, 13.883], [9.775, 1.052, 6.998], [7.668, 10.136, 9.886], [6.984, 5.039, 10.627], [5.584, 0.592, 10.976], [4.837, 8.443, 7.83], [1.281, 8.152, 15.31], [6.283, 1.078, 8.446], [0.777, 1.049, 6.411], [6.579, 6.823, 16.252], [5.702, 6.305, 5.402], [9.93, 9.275, 10.367], [5.154, 6.753, 9.869], [7.134, 6.383, 6.274], [1.592, 6.603, 14.785], [3.78, 4.45, 5.147], [2.109, 9.531, 5.286], [1.842, 8.138, 6.128], [5.511, 2.351, 7.8], [9.491, 7.188, 16.48], [2.535, 3.349, 7.101], [4.111, 5.93, 5.798], [8.013, 3.863, 10.293], [6.579, 3.515, 7.578], [9.86, 9.835, 15.684], [10.235, 0.374, 10.148], [3.341, 1.204, 11.797], [10.413, 8.463, 16.264], [8.508, 8.767, 9.744], [4.159, 5.885, 7.422], [8.142, 3.76, 7.3], [2.794, 3.078, 8.67], [6.239, 9.741, 16.304], [1.714, 1.274, 12.066], [9.812, 2.528, 12.189], [8.94, 2.442, 6.699], [2.239, 0.499, 5.984], [9.228, 8.556, 6.642], [8.087, 7.658, 5.872], [5.133, 6.892, 8.265], [8.111, 5.044, 6.275], [3.501, 2.99, 5.836], [4.367, 2.756, 8.869], [4.866, 2.257, 6.326], [9.414, 1.253, 11.237], [2.849, 6.98, 5.479], [6.658, 7.455, 17.829], [3.508, 9.333, 8.16], [3.264, 0.193, 7.266], [6.653, 6.576, 7.816], [2.259, 8.384, 7.697], [7.721, 7.56, 10.449], [0.941, 2.713, 12.075], [4.837, 9.658, 17.154], [4.153, 10.378, 11.145], [0.204, 7.961, 6.184], [1.8, 3.46, 9.737], [7.26, 2.429, 10.374], [6.005, 6.793, 12.373], [4.233, 9.37, 12.368], [1.67, 5.806, 16.256], [8.663, 4.085, 8.81], [6.767, 0.948, 9.977], [3.605, 9.801, 9.714], [9.146, 3.847, 11.472], [6.472, 6.56, 10.888], [1.259, 0.505, 10.68], [9.417, 2.248, 13.703], [9.102, 10.183, 6.389], [2.8, 1.732, 5.054], [9.939, 0.973, 8.618], [10.261, 8.003, 23.52], [5.134, 10.307, 20.184], [5.06, 6.26, 16.235], [6.761, 2.755, 23.522], [1.72, 0.532, 16.479], [1.514, 4.048, 23.894], [3.261, 1.28, 22.132], [1.525, 7.823, 20.003], [10.26, 9.254, 21.936], [3.261, 2.754, 23.52], [2.757, 9.27, 16.718], [8.615, 1.355, 18.228], [3.632, 9.233, 14.98], [10.358, 9.11, 19.822], [8.511, 1.609, 23.946], [3.261, 6.53, 22.134], [6.762, 6.53, 22.134], [8.51, 9.298, 23.894], [8.512, 5.417, 22.421], [1.436, 10.427, 20.365], [10.262, 6.532, 22.13], [1.51, 1.607, 23.944], [0.025, 1.284, 15.252], [10.388, 5.21, 18.184], [4.029, 2.599, 15.026], [1.437, 1.207, 18.676], [3.261, 8.004, 23.521], [5.011, 1.608, 23.946], [1.526, 0.708, 13.565], [3.284, 7.639, 18.11], [10.261, 1.281, 22.134], [7.189, 10.1, 17.693], [5.157, 7.814, 19.89], [5.012, 6.858, 23.946], [4.973, 6.282, 18.523], [6.76, 9.253, 21.938], [10.26, 4.005, 21.94], [6.754, 2.249, 18.218], [6.891, 9.09, 19.672], [10.295, 3.814, 19.824], [6.762, 8.002, 23.521], [4.945, 2.627, 20.057], [3.243, 5.062, 18.242], [5.007, 4.048, 23.895], [8.508, 4.05, 23.896], [10.441, 2.532, 18.251], [6.761, 1.28, 22.134], [3.0, 10.28, 18.54], [8.514, 6.857, 23.946], [5.011, 0.167, 22.421], [8.341, 10.424, 20.232], [1.544, 2.629, 20.181], [3.261, 4.004, 21.936], [3.265, 3.731, 19.865], [6.753, 3.593, 19.836], [1.51, 0.168, 22.419], [4.844, 5.192, 20.299], [5.011, 5.418, 22.422], [5.01, 9.298, 23.894], [8.51, 0.169, 22.421], [6.761, 4.003, 21.938], [0.29, 5.942, 14.1], [3.38, 8.884, 19.909], [1.509, 9.298, 23.892], [6.564, 4.975, 18.433], [8.574, 5.109, 20.291], [3.261, 9.252, 21.937], [10.261, 2.754, 23.522], [1.614, 6.389, 18.474], [1.51, 5.418, 22.422], [1.51, 6.857, 23.946], [6.03, 0.367, 15.19], [3.962, 0.693, 14.158], [8.652, 7.966, 19.646], [8.424, 6.224, 18.397], [4.917, 1.134, 18.397], [1.533, 5.193, 20.21], [7.662, 5.655, 15.995], [2.8, 3.718, 16.254], [10.209, 0.044, 18.465], [3.097, 2.454, 18.111], [0.795, 8.404, 17.707], [8.927, 1.823, 16.328], [6.801, 3.039, 14.975], [8.579, 2.636, 19.897], [4.677, 7.702, 13.798], [1.182, 5.556, 11.465], [6.548, 8.293, 15.453], [0.826, 3.151, 15.607], [9.949, 4.938, 15.79]]}, "structure_after_r2SCAN": {"cell_angstrom": [10.5, 10.5, 29.0], "elements": "O O Si O O O O O O O Si O O O Si Si O O Si Si O O Si Si O O Si O Si Si O Si Si Si Si Si O Si Si O Si O Si O O O O O Si O O O O O O Si O O O O O O O Si O O Si O O O O O Hf O O Hf O O O O O Hf Hf Hf O Hf O O O O Hf O O O Hf O O Hf Hf O O O O O O O Hf O O O Hf Hf Hf O O O O O O O O Hf O O O Hf Hf Hf O Hf O Hf O O Hf O O O O Hf Hf Hf O O Dy O Dy Dy O O Dy O O O O Rb O Dy Rb O O Dy", "tags": "010111010010110100001001011111000111000000000101000011110111110111111000211212212211112222212211112211211212211121122121221121121222211211221221111111111111111111", "positions_angstrom": [[8.918, 8.432, 8.232], [2.705, 6.356, 13.7], [9.775, 1.052, 6.998], [7.649, 10.132, 9.87], [6.962, 5.035, 10.579], [5.555, 0.574, 10.969], [4.837, 8.443, 7.83], [1.092, 7.992, 15.122], [6.283, 1.078, 8.446], [0.777, 1.049, 6.411], [6.414, 6.69, 16.064], [5.702, 6.305, 5.402], [9.905, 9.274, 10.363], [5.138, 6.747, 9.86], [7.134, 6.383, 6.274], [1.406, 6.444, 14.619], [3.78, 4.45, 5.147], [2.109, 9.531, 5.286], [1.842, 8.138, 6.128], [5.511, 2.351, 7.8], [9.321, 7.034, 16.306], [2.535, 3.349, 7.101], [4.111, 5.93, 5.798], [7.995, 3.858, 10.283], [6.579, 3.515, 7.578], [9.692, 9.686, 15.504], [10.218, 0.368, 10.139], [3.307, 1.14, 11.804], [10.234, 8.311, 16.084], [8.485, 8.762, 9.749], [4.159, 5.885, 7.422], [8.142, 3.76, 7.3], [2.794, 3.078, 8.67], [6.085, 9.601, 16.169], [1.673, 1.238, 12.03], [9.8, 2.539, 12.162], [8.94, 2.442, 6.699], [2.239, 0.499, 5.984], [9.228, 8.556, 6.642], [8.087, 7.658, 5.872], [5.133, 6.892, 8.265], [8.111, 5.044, 6.275], [3.501, 2.99, 5.836], [4.367, 2.756, 8.869], [4.866, 2.257, 6.326], [9.405, 1.251, 11.22], [2.849, 6.98, 5.479], [6.446, 7.292, 17.641], [3.508, 9.333, 8.16], [3.264, 0.193, 7.266], [6.653, 6.576, 7.816], [2.259, 8.384, 7.697], [7.692, 7.554, 10.438], [0.932, 2.695, 12.059], [4.663, 9.522, 16.988], [4.136, 10.33, 11.146], [0.204, 7.961, 6.184], [1.761, 3.451, 9.701], [7.234, 2.427, 10.366], [5.975, 6.729, 12.37], [4.207, 9.272, 12.311], [1.496, 5.663, 16.088], [8.663, 4.085, 8.81], [6.744, 0.939, 9.985], [3.58, 9.791, 9.701], [9.151, 3.849, 11.422], [6.449, 6.547, 10.89], [1.252, 0.511, 10.613], [9.324, 2.281, 13.648], [9.102, 10.183, 6.389], [2.8, 1.732, 5.054], [9.939, 0.973, 8.618], [10.061, 7.849, 23.349], [4.93, 10.16, 20.012], [4.882, 6.181, 15.933], [6.561, 2.601, 23.352], [1.547, 0.384, 16.338], [1.314, 3.894, 23.724], [3.061, 1.126, 21.962], [1.333, 7.666, 19.827], [10.059, 9.1, 21.766], [3.061, 2.6, 23.35], [2.568, 9.11, 16.587], [8.428, 1.2, 18.105], [3.44, 9.068, 14.847], [10.176, 8.949, 19.657], [8.311, 1.455, 23.776], [3.061, 6.377, 21.964], [6.562, 6.376, 21.964], [8.309, 9.144, 23.724], [8.311, 5.264, 22.251], [1.239, 10.268, 20.195], [10.062, 6.378, 21.96], [1.31, 1.453, 23.774], [-0.129, 1.148, 15.158], [10.204, 5.059, 18.002], [3.908, 2.454, 14.969], [1.242, 1.06, 18.532], [3.061, 7.85, 23.351], [4.81, 1.454, 23.775], [1.392, 0.603, 13.474], [3.109, 7.492, 17.945], [10.06, 1.127, 21.963], [7.019, 9.948, 17.549], [4.974, 7.662, 19.729], [4.812, 6.704, 23.776], [4.786, 6.134, 18.375], [6.56, 9.099, 21.767], [10.06, 3.851, 21.769], [6.571, 2.105, 18.059], [6.706, 8.952, 19.532], [10.097, 3.671, 19.662], [6.562, 7.849, 23.351], [4.753, 2.483, 19.893], [3.068, 4.922, 18.068], [4.807, 3.894, 23.724], [8.307, 3.896, 23.726], [10.238, 2.378, 18.113], [6.561, 1.127, 21.964], [2.813, 10.133, 18.387], [8.313, 6.703, 23.776], [4.811, 0.013, 22.251], [8.137, 10.286, 20.067], [1.351, 2.477, 20.032], [3.061, 3.85, 21.766], [3.068, 3.583, 19.706], [6.565, 3.448, 19.668], [1.31, 0.014, 22.248], [4.648, 5.051, 20.124], [4.811, 5.264, 22.252], [4.81, 9.144, 23.724], [8.309, 0.015, 22.251], [6.56, 3.849, 21.768], [0.118, 5.752, 13.941], [3.198, 8.738, 19.75], [1.309, 9.144, 23.722], [6.364, 4.827, 18.249], [8.371, 4.958, 20.105], [3.061, 9.098, 21.767], [10.061, 2.6, 23.352], [1.424, 6.236, 18.308], [1.31, 5.264, 22.252], [1.31, 6.704, 23.776], [5.891, 0.227, 15.053], [3.857, 0.546, 14.12], [8.458, 7.826, 19.455], [8.239, 6.08, 18.214], [4.72, 0.998, 18.238], [1.344, 5.042, 20.032], [7.489, 5.509, 15.847], [2.641, 3.585, 16.139], [10.022, -0.118, 18.299], [2.901, 2.306, 17.966], [0.626, 8.259, 17.522], [8.756, 1.664, 16.197], [6.621, 2.924, 14.961], [8.384, 2.482, 19.762], [4.512, 7.522, 13.767], [1.123, 5.573, 11.348], [6.431, 8.18, 15.302], [0.683, 2.996, 15.538], [9.779, 4.754, 15.638]]}, "notes_on_the_results": {"known_limit": "Where our DFT code holds a lanthanide's 4f shell in the core, it uses pslibrary's PAW files with an added f projector. That projector was set by agreement with VASP, so a repeat in VASP isn't wholly independent. "}, "run_times": ["melt and quench of 2 cells with the learned potential PET-MAD, 64 runs (162 atoms): 2,013 to 7,165 s each on 4 vCPUs (AMD EPYC, Intel Xeon).", "r²SCAN relaxation in our DFT code, 127 runs (162 atoms): 134 to 1,082 s each on 16 vCPUs (AMD EPYC, Intel Xeon).", "HSE06 single point in our DFT code, 4 runs (162 atoms): 441 to 840 s each on 16 vCPUs (AMD EPYC, Intel Xeon)."]}